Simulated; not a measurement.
{"material": "amorphous SiO₂/largely crystalline HfO₂ with an oxide layer of 50% Mo and 50% Y", "family": "dipole layers between amorphous silica and largely crystalline hafnia", "design": {"dopant": "Y", "codopant": "Mo", "share": 50}, "added_cations_1e14_per_cm2": {"Mo": 3.63, "Y": 3.63}, "method": "Learned potentials made this structure. NEP89 quenched the two films, and PET-MAD relaxed them, and then, with every mass set to 25 u, melted the middle of the stack at 5000 K, held it at 3200 K for 4.5 ps, cooled it to 1400 K in 9 ps and then to 100 K, and relaxed it. r²SCAN at 500 eV (PAW, Γ point, dipole correction) then relaxed it for up to 12 steps, towards 0.12 eV/Å. Atoms tagged 0 stayed where the potentials put them, and those tagged 2 moved as one body. The undoped stacks' and crystalline oxides' values were calculated beforehand in the DFT code, with the same PAW files. A threshold shift is the vacuum step of a blank, which is the same stack with a layer of HfO₂, less this stack's.", "check_against_measurements": "This method missed its check: for six elements, differences between mean shifts were 0.32 V off, where 0.25 was allowed and predicting no change gives 0.44. That supports a large change's direction, and not its size. The other quantities are unchecked. No measured shift was compared for Mo. Measured with Y alone, in other stacks: −0.14 V for 0.1 nm of its oxide, and −0.22 V for 0.7 nm (Zheng et al., IEEE Transactions on Electron Devices, 2022).", "limits": "There is no silicon channel, gate metal or fixed charge, and the layer was put at the interface by hand. The potentials have no explicit long-range electrostatics. PET-MAD's energies favour large dipoles more than r²SCAN's do, so it probably exaggerates differences between layers. The slab's free faces can set its gap. The melt's height is fixed by an assumed volume for each oxide, which the added thickness mostly repeats.", "note": "This is one small glass. Its step scatters from glass to glass by 0.6 to 1.2 V, depending on the layer, so only the mean of many is a prediction. A state's shares are as the DFT code divides it among the atoms, and another division would give other shares.", "zero_of_the_shifts": "The blank only adds HfO₂ to HfO₂, which should shift nothing, yet its vacuum step lies 0.26 ± 0.05 V from that of the stack with no layer, for an unknown cause. So the zero of these shifts is unsure by about that much, and those from the blank were mostly more negative than the measured ones. This layer's mean shift is negative from the blank and positive from the stack with no layer, so the calculation doesn't show which way it moves a threshold.", "threshold_shift_of_all_cells_V": {"mean": -0.226, "standard_error": 0.074, "cells": 128, "mean_from_the_stack_with_no_layer": 0.039}, "r2SCAN": {"vacuum_step_hafnia_less_silica_eV": -1.39, "slab_gap_eV": 2.765, "highest_filled_state_shares": {"O": 0.95, "Si": 0.0, "Hf": 0.01, "Mo": 0.01, "Y": 0.03}, "lowest_empty_state_shares": {"O": 0.37, "Si": 0.0, "Hf": 0.02, "Mo": 0.6, "Y": 0.02}, "threshold_shift_V": -0.287, "largest_force_left_eV_per_angstrom": 0.059, "dopants": {"Mo": {"effective_coordination_number": 4.07, "oxygen_bond_angstrom": 1.814, "share_of_its_oxygens_on_Si": 0.0, "share_of_its_oxygens_on_Hf": 0.39}, "Y": {"effective_coordination_number": 5.92, "oxygen_bond_angstrom": 2.305, "share_of_its_oxygens_on_Si": 0.14, "share_of_its_oxygens_on_Hf": 0.5}}, "Si_O_Si_bridges": 47, "oxygens_on_one_Si": 2, "O_O_bonds": 0}, "structure_from_the_learned_potentials": {"cell_angstrom": [10.5, 10.5, 30.0], "elements": "O O O O Si O O Si Si Si O O Si O O O O Si Si O O O O O Si Si O Si O O O O O Si Si Si O Si Si Si Si O O O O O O Si O O O O O O O O O O Si Si Si O O Si O O Si O O O Si O O O Hf O O Hf O O O Hf O O Hf O Hf Hf O O O O Hf Hf Hf O O O Hf Hf O O O O O O O Hf Hf Hf Hf O O Hf Hf O O O O Hf O O Hf Hf O Hf O Hf O O O Hf O O O O O O Hf O O O O O Mo O O O O Y Mo O O O O O Y Y Y O Mo O Mo O O O O O O O", "tags": "01001011111001110110111010011010100000000111001001101010000100000110111021211212122221222112111221122222221111111222111112112112121212122222121111111111111111111111111111", "positions_angstrom": [[6.782, 2.084, 7.46], [9.51, 8.462, 10.526], [2.41, 1.189, 8.258], [6.141, 0.869, 5.221], [1.232, 6.536, 11.971], [6.708, 7.78, 6.489], [5.485, 7.249, 12.315], [10.36, 0.965, 11.487], [10.346, 5.332, 9.742], [6.633, 8.379, 11.994], [2.439, 3.229, 12.107], [4.824, 8.987, 5.342], [7.979, 6.825, 6.907], [4.924, 2.369, 12.01], [4.539, 5.967, 10.128], [0.912, 6.393, 10.38], [10.348, 5.186, 8.142], [2.4, 0.39, 9.677], [8.422, 7.463, 9.836], [9.706, 1.882, 7.863], [1.274, 0.81, 10.729], [8.131, 8.225, 12.729], [8.869, 5.913, 10.194], [5.014, 4.557, 7.658], [4.752, 2.037, 10.386], [10.426, 5.354, 6.527], [1.465, 5.712, 6.075], [0.87, 3.637, 11.92], [2.195, 9.338, 9.263], [2.702, 5.34, 8.353], [0.296, 3.91, 10.405], [10.083, 3.88, 5.971], [10.473, 2.34, 12.373], [9.359, 0.531, 8.697], [7.016, 2.098, 5.848], [4.957, 0.007, 5.949], [5.346, 5.989, 5.399], [6.513, 0.741, 8.318], [1.21, 9.049, 7.981], [5.143, 7.518, 6.009], [9.977, 2.309, 6.316], [6.991, 7.974, 10.412], [9.985, 10.207, 12.438], [0.798, 5.097, 12.664], [9.336, 6.486, 6.032], [7.905, 10.429, 8.336], [3.776, 0.757, 10.387], [2.366, 6.455, 7.226], [0.948, 1.643, 5.982], [6.028, 9.798, 12.409], [6.096, 1.393, 9.752], [7.331, 5.355, 7.096], [0.324, 7.695, 12.666], [8.602, 1.874, 5.508], [4.174, 3.405, 9.719], [1.222, 7.476, 7.771], [6.362, 3.542, 5.447], [3.753, 7.246, 6.872], [2.174, 0.802, 6.662], [4.331, 6.287, 11.741], [5.979, 4.816, 6.377], [10.334, 9.829, 8.256], [5.356, 10.391, 7.546], [4.13, 4.898, 8.974], [1.809, 9.721, 6.633], [2.827, 6.851, 12.063], [3.883, 3.44, 12.832], [3.577, 0.885, 5.841], [9.302, 0.981, 10.253], [4.464, 4.904, 12.562], [9.603, 8.65, 12.149], [8.545, 7.534, 8.227], [7.606, 5.556, 22.953], [5.786, 4.186, 20.797], [2.354, 6.676, 23.249], [2.34, 6.948, 21.069], [7.609, 4.456, 19.103], [9.356, 1.424, 23.251], [5.836, 9.513, 21.031], [7.604, 8.083, 22.761], [2.354, 7.019, 17.258], [4.104, 4.092, 24.349], [4.096, 2.835, 22.766], [5.854, 8.048, 24.712], [2.354, 1.427, 23.251], [2.102, 4.178, 17.4], [5.856, 6.674, 23.244], [4.103, 9.341, 24.347], [2.357, 5.242, 24.779], [9.411, 6.921, 21.16], [6.302, 0.809, 17.361], [0.601, 8.082, 22.763], [7.542, 8.331, 20.692], [2.37, 0.231, 19.216], [4.025, 3.121, 20.503], [5.857, 5.24, 24.773], [0.602, 2.833, 22.768], [4.232, 9.614, 19.043], [5.81, 0.422, 19.452], [5.855, 1.424, 23.249], [9.355, 2.797, 24.721], [2.352, 8.049, 24.719], [5.854, 10.488, 24.776], [2.355, 10.49, 24.777], [4.104, 0.31, 22.957], [7.604, 2.832, 22.765], [7.872, 6.981, 19.178], [9.32, 5.562, 19.563], [7.578, 3.052, 20.657], [0.586, 2.921, 20.595], [4.104, 8.314, 20.714], [7.662, 1.485, 19.343], [9.243, 9.448, 20.689], [0.604, 9.338, 24.348], [7.605, 9.337, 24.346], [9.355, 10.487, 24.778], [10.444, 3.99, 18.731], [9.369, 4.187, 21.01], [5.9, 6.902, 21.018], [9.422, 0.329, 19.25], [0.661, 9.457, 19.085], [7.605, 0.308, 22.959], [2.474, 5.708, 18.822], [5.921, 5.69, 19.29], [9.354, 8.046, 24.715], [0.659, 8.146, 20.668], [2.348, 1.708, 21.031], [7.606, 4.09, 24.346], [2.234, 4.204, 20.354], [9.353, 5.24, 24.775], [2.902, 0.311, 13.561], [0.605, 4.089, 24.352], [4.025, 1.722, 18.94], [5.853, 2.8, 24.717], [4.104, 6.96, 19.18], [0.605, 0.306, 22.958], [0.606, 5.554, 22.959], [2.353, 2.799, 24.723], [9.356, 6.673, 23.246], [4.096, 8.084, 22.763], [9.458, 1.646, 21.078], [4.103, 5.558, 22.958], [5.749, 1.709, 21.054], [6.169, 3.392, 16.639], [7.619, 8.215, 17.309], [2.4, 9.894, 17.298], [1.502, 2.017, 16.254], [8.982, 7.272, 16.671], [0.523, 6.703, 19.117], [5.162, 0.757, 13.717], [7.25, 2.011, 16.49], [10.406, 4.288, 15.781], [7.014, 9.298, 18.906], [4.057, 2.992, 14.354], [0.644, 1.515, 19.005], [0.884, 9.645, 15.24], [0.538, 8.41, 17.088], [4.168, 8.233, 17.214], [3.814, 2.853, 16.629], [9.07, 9.627, 17.612], [2.594, 10.169, 15.184], [6.086, 6.978, 17.52], [0.435, 3.249, 16.982], [4.308, 4.478, 18.739], [9.03, 2.243, 16.962], [3.536, 8.677, 15.107], [2.4, 9.47, 20.817], [6.725, 8.954, 16.047], [7.07, 1.514, 14.816], [4.047, 0.798, 15.824]]}, "structure_after_r2SCAN": {"cell_angstrom": [10.5, 10.5, 30.0], "elements": "O O O O Si O O Si Si Si O O Si O O O O Si Si O O O O O Si Si O Si O O O O O Si Si Si O Si Si Si Si O O O O O O Si O O O O O O O O O O Si Si Si O O Si O O Si O O O Si O O O Hf O O Hf O O O Hf O O Hf O Hf Hf O O O O Hf Hf Hf O O O Hf Hf O O O O O O O Hf Hf Hf Hf O O Hf Hf O O O O Hf O O Hf Hf O Hf O Hf O O O Hf O O O O O O Hf O O O O O Mo O O O O Y Mo O O O O O Y Y Y O Mo O Mo O O O O O O O", "tags": "01001011111001110110111010011010100000000111001001101010000100000110111021211212122221222112111221122222221111111222111112112112121212122222121111111111111111111111111111", "positions_angstrom": [[6.782, 2.084, 7.46], [9.502, 8.415, 10.496], [2.41, 1.189, 8.258], [6.141, 0.869, 5.221], [1.249, 6.461, 11.943], [6.708, 7.78, 6.489], [5.532, 7.094, 12.36], [10.355, 0.908, 11.482], [10.38, 5.264, 9.737], [6.652, 8.211, 11.93], [2.441, 3.121, 12.097], [4.824, 8.987, 5.342], [7.979, 6.825, 6.907], [4.954, 2.362, 11.929], [4.542, 5.894, 10.182], [0.954, 6.32, 10.354], [10.348, 5.186, 8.142], [2.4, 0.374, 9.669], [8.453, 7.372, 9.82], [9.706, 1.882, 7.863], [1.264, 0.776, 10.712], [8.137, 8.139, 12.686], [8.911, 5.838, 10.195], [5.014, 4.557, 7.658], [4.74, 2.04, 10.324], [10.426, 5.354, 6.527], [1.465, 5.712, 6.075], [0.88, 3.557, 11.908], [2.211, 9.324, 9.25], [2.702, 5.34, 8.353], [0.333, 3.839, 10.384], [10.083, 3.88, 5.971], [10.466, 2.281, 12.365], [9.359, 0.531, 8.697], [7.016, 2.098, 5.848], [4.957, 0.007, 5.949], [5.346, 5.989, 5.399], [6.513, 0.741, 8.318], [1.21, 9.049, 7.981], [5.143, 7.518, 6.009], [9.977, 2.309, 6.316], [6.993, 7.764, 10.379], [9.995, 10.135, 12.418], [0.826, 5.023, 12.642], [9.336, 6.486, 6.032], [7.905, 10.429, 8.336], [3.776, 0.751, 10.38], [2.366, 6.455, 7.226], [0.948, 1.643, 5.982], [6.02, 9.646, 12.152], [6.095, 1.399, 9.737], [7.331, 5.355, 7.096], [0.304, 7.596, 12.605], [8.602, 1.874, 5.508], [4.128, 3.382, 9.666], [1.222, 7.476, 7.771], [6.362, 3.542, 5.447], [3.753, 7.246, 6.872], [2.174, 0.802, 6.662], [4.329, 6.194, 11.794], [5.979, 4.816, 6.377], [10.334, 9.829, 8.256], [5.356, 10.391, 7.546], [4.13, 4.898, 8.974], [1.809, 9.721, 6.633], [2.834, 6.792, 12.066], [3.887, 3.32, 12.812], [3.577, 0.885, 5.841], [9.291, 0.958, 10.258], [4.399, 4.825, 12.658], [9.604, 8.584, 12.116], [8.545, 7.534, 8.227], [7.694, 4.578, 22.449], [5.866, 3.232, 20.308], [2.442, 5.697, 22.746], [2.42, 5.966, 20.515], [7.706, 3.509, 18.659], [9.444, 0.446, 22.747], [5.946, 8.562, 20.558], [7.692, 7.104, 22.257], [2.45, 6.162, 16.832], [4.192, 3.114, 23.846], [4.184, 1.857, 22.263], [5.943, 7.07, 24.209], [2.442, 0.448, 22.747], [2.087, 3.292, 17.028], [5.944, 5.696, 22.741], [4.192, 8.363, 23.844], [2.445, 4.263, 24.276], [9.485, 5.983, 20.671], [6.35, -0.28, 16.859], [0.689, 7.104, 22.26], [7.646, 7.373, 20.19], [2.474, -0.695, 18.785], [4.111, 2.178, 20.058], [5.946, 4.262, 24.269], [0.69, 1.854, 22.265], [4.318, 8.679, 18.594], [5.905, -0.548, 18.965], [5.944, 0.446, 22.746], [9.443, 1.819, 24.217], [2.44, 7.07, 24.215], [5.942, 9.51, 24.272], [2.444, 9.512, 24.273], [4.192, -0.669, 22.454], [7.692, 1.854, 22.262], [7.956, 6.01, 18.68], [9.403, 4.604, 19.104], [7.665, 2.089, 20.164], [0.664, 1.989, 20.116], [4.217, 7.37, 20.222], [7.725, 0.562, 18.778], [9.326, 8.503, 20.132], [0.692, 8.359, 23.844], [7.693, 8.358, 23.842], [9.444, 9.509, 24.274], [10.472, 3.012, 18.306], [9.453, 3.244, 20.574], [6.001, 5.94, 20.523], [9.54, -0.576, 18.696], [0.765, 8.554, 18.591], [7.693, -0.671, 22.455], [2.545, 4.854, 18.427], [6.015, 4.741, 18.795], [9.442, 7.067, 24.212], [0.72, 7.223, 20.16], [2.437, 0.739, 20.556], [7.694, 3.112, 23.842], [2.313, 3.247, 19.901], [9.442, 4.261, 24.271], [2.906, -0.23, 13.244], [0.693, 3.111, 23.848], [4.132, 0.798, 18.5], [5.942, 1.822, 24.214], [4.232, 6.038, 18.691], [0.693, -0.672, 22.454], [0.695, 4.576, 22.455], [2.442, 1.821, 24.219], [9.445, 5.695, 22.742], [4.184, 7.106, 22.26], [9.523, 0.688, 20.544], [4.192, 4.58, 22.454], [5.869, 0.749, 20.568], [6.302, 2.404, 16.555], [7.703, 7.212, 16.816], [2.565, 9.061, 16.867], [1.583, 1.072, 15.819], [9.112, 6.326, 16.195], [0.58, 5.779, 18.633], [5.068, 0.521, 13.414], [7.351, 1.035, 16.232], [10.388, 3.27, 15.373], [7.051, 8.285, 18.4], [4.072, 2.676, 14.261], [0.774, 0.601, 18.512], [0.966, 8.93, 14.896], [0.616, 7.529, 16.589], [4.265, 7.347, 16.7], [3.906, 2.12, 16.424], [9.133, 8.663, 17.143], [2.66, 9.509, 14.829], [6.168, 5.981, 17.007], [0.493, 2.26, 16.566], [4.351, 3.56, 18.286], [9.199, 1.148, 16.64], [3.608, 8.023, 14.671], [2.482, 8.491, 20.351], [6.839, 7.931, 15.535], [7.142, 0.846, 14.514], [4.138, 0.165, 15.431]]}, "run_times": ["melt and quench of 2 cells with the learned potential PET-MAD, 64 runs (170 atoms): 2,051 to 5,493 s each on 4 vCPUs (AMD EPYC, Intel Xeon).", "r²SCAN relaxation, 128 runs (170 atoms): 131 to 1,350 s each on 16 vCPUs (AMD EPYC, Intel Xeon).", "HSE06 single point, 4 runs (170 atoms): 487 to 845 s each on 16 vCPUs (AMD EPYC, Intel Xeon)."]}